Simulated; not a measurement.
{"formula": "Mn2PaNbO8", "space_group": "P1", "property": "relaxed structure and formation energy", "method": {"name": "r²SCAN+U (U = 1.7 eV on Mn)", "program": "dft", "known_error": "On oxides and halides with a U in our tests, it missed measured formation enthalpies by 0.03 eV per atom and volumes by 1% on average."}, "notes": ["A learned potential took the relaxation's first steps, and DFT finished it. No distortion of lower symmetry was looked for, except any that an order of spins or orbitals brings, so the crystal may be unstable against one.", "The values with spin–orbit coupling rest on a further run, with no atom moved and the spins started along c. All the others leave it out. With Pa to Cm we haven't tested the coupling's effect on the formation energy against measurement, and it can differ much between functionals and between programs.", "The hull is built from a list of measured and predicted phases of these elements, in the same method. Most of those were relaxed by a learned potential and then loosely by DFT, which in a few left the potential's cell as it was.", "The energies of the metals with a U, and of O₂, F₂ and Cl₂, each have a shift that is fitted to measured formation enthalpies.", "A label such as Mn1 counts that element's sites, in the structure's order.", "Our list of phases has no other structure of this formula, so none was compared.", "Few compounds of Pa have been made, so a missing competing phase is likelier than usual.", "Protactinium has no stable isotope, so this crystal is radioactive.", "Its gap is called direct or indirect in the zone of the magnetic cell, which is twice as large as the crystal's primitive cell and folds its bands.", "In our tests on oxides, the gap in r²SCAN with a U missed measured ones by 0.5 eV on average, and was about as often too wide as too narrow.", "r²SCAN+U can choose the wrong magnetic order, or give one to a crystal that really has none.", "With a U, an order of the d orbitals can distort a crystal far more than it really does."], "caution": "Some of these results are doubtful; see the notes after them.", "structure": {"cell": {"a": 5.001, "b": 5.184, "c": 6.159, "alpha": 110.52, "beta": 111.62, "gamma": 96.22}, "sites": [["Mn", "1a", 0, 0, 0], ["Mn", "1a", 0.2813, 0.8443, 0.5889], ["Pa", "1a", 0.7616, 0.2842, 0.5403], ["Nb", "1a", 0.5731, 0.5795, 0.0835], ["O", "1a", 0.0339, 0.0229, 0.7205], ["O", "1a", 0.1845, 0.5872, 0.8661], ["O", "1a", 0.3885, 0.2852, 0.2073], ["O", "1a", 0.4656, 0.8355, 0.3567], ["O", "1a", 0.5925, 0.2025, 0.829], ["O", "1a", 0.6447, 0.6694, 0.7885], ["O", "1a", 0.8899, 0.9566, 0.2528], ["O", "1a", 0.9407, 0.5205, 0.3534]], "relaxed_in": "r²SCAN+U (U = 1.7 eV on Mn)", "before_relaxation": {"source": "a calculated one from the Alexandria database", "space_group": "I-4m2", "cell": {"a": 6.744, "c": 6.798}, "sites": [["Mn", "2a", 0, 0, 0], ["Mn", "2c", 0, 0.5, 0.25], ["Pa", "2b", 0, 0, 0.5], ["Nb", "2d", 0, 0.5, 0.75], ["O", "8i", 0.201, 0, 0.2021], ["O", "8i", 0.3224, 0, 0.5352]]}}, "values": {"formation_energy_eV_per_atom": -2.809, "energy_above_hull_meV_per_atom": 68, "band_gap_eV": 1.92, "gap_is_direct": false, "least_direct_gap_eV": 1.97, "density_g_per_cm3": 6.97, "volume_Å3_per_atom": 11.15, "magnetic_order": "antiferromagnetic", "kind_of_order_is_decided_in_this_method": true, "net_moment_μB_per_formula_unit": 0.0, "formation_energy_with_spin_orbit_eV_per_atom": -2.818, "band_gap_with_spin_orbit_eV": 1.89, "dimensions_of_bonding": 3, "is_polar": true, "nearest_neighbours_Å": {"Mn–O": 1.83, "Nb–O": 1.93, "Pa–O": 2.21}, "neighbours": {"Mn1": "6 O (4 at 1.83 to 1.96 and 2 at 2.42 to 2.45 Å) [2 more O at 2.94 to 2.99 Å]", "Mn2": "7 O (4 at 1.87 to 1.96, 1 at 2.26 and 2 at 2.56 to 2.64 Å)", "Pa": "8 O at 2.21 to 2.37 Å", "Nb": "7 O at 1.93 to 2.19 Å", "O1": "2 Mn at 1.83 and 1.87 Å (122° apart) and 1 Pa at 2.29 Å", "O2": "1 Nb at 1.93 Å, 1 Pa at 2.22 Å and 2 Mn at 2.42 and 2.64 Å", "O3, O4 and O8": "1 Mn at 1.92 to 1.96 Å, 1 Nb at 2.03 to 2.19 Å and 1 Pa at 2.21 to 2.27 Å", "O5 and O6": "2 Mn (1 at 1.95 to 1.96 and 1 at 2.26 to 2.45 Å), 1 Nb at 2.07 to 2.16 Å and 1 Pa at 2.33 to 2.37 Å", "O7": "2 Mn at 1.90 and 2.56 Å, 1 Nb at 2.03 Å and 1 Pa at 2.32 Å"}, "shortest_distances_of_other_pairs_Å": {"Mn–Nb": 3.19, "Mn–Mn": 3.24, "Mn–Pa": 3.3, "Pa–Nb": 3.5}, "lowest_mixture_of_other_formulas": [{"formula": "MnPaO4", "space_group": "P2/c", "share_of_atoms": 0.5, "formation_energy_eV_per_atom": -3.149, "structure_is_by_analogy": true}, {"formula": "MnNb2O6", "space_group": "Pbcn", "share_of_atoms": 0.375, "formation_energy_eV_per_atom": -2.861, "structure_is_from": "the Materials Project"}, {"formula": "MnO2", "space_group": "P4_2/mnm", "share_of_atoms": 0.125, "formation_energy_eV_per_atom": -1.836, "structure_is_from": "the Materials Project"}], "energy_above_that_mixture_meV_per_atom": 68}, "notes_on_the_results": {"notes": ["The crystal's relaxation moved far from the starting structure.", "The crystal's relaxation began in space group I-4m2 with 12 atoms in the primitive cell, and didn't keep that symmetry.", "Through its 6 O, Mn1 shares edges with 2 Mn, 2 Pa and 1 Nb, and corners with 1 Mn (Mn–O–Mn 115°), 2 Pa and 3 Nb. Through its 7 O, Mn2 shares edges with 2 Mn, 3 Pa and 2 Nb, and corners with 1 Mn, 1 Pa and 2 Nb. Through its 8 O, Pa shares edges with 5 Mn and 3 Nb, and corners with 3 Mn and 1 Nb. Through its 7 O, Nb shares edges with 3 Mn and 3 Pa, and corners with 5 Mn and 1 Pa.", "The formation energy is relative to Mn's fitted energy, tetragonal Pa, bcc Nb and O₂'s fitted energy.", "Occupations of the d shells' natural orbitals, out of 1 for each spin, with U = 1.7 eV on Mn: Mn2, majority 0.99 × 3, 0.98, 0.47 and minority 0.25, 0.11, 0.09 × 2, 0.06; Mn1, majority 1.00, 0.99 × 2, 0.97, 0.48 and minority 0.26, 0.11, 0.09, 0.07, 0.06.", "The electrons with a U may settle in several states, and this is the lowest that a search found in this cell. The orbitals with a U have less symmetry than the starting structure, and the atoms were free to follow."]}, "run_times": {"relaxation_and_ground_state": ["The learned potential PET-OMat, first guess at the structure, which DFT may not use (12 atoms): 10 s on 4 vCPUs (AMD EPYC).", "r²SCAN+U single point, 35 runs (spin-polarised): from 31 s (12 atoms, 45 k-points, light settings) to 4.3 min (12 atoms, 256 k-points, light settings) on 4 vCPUs (Intel Xeon), summing to 54 min.", "r²SCAN+U single point, 81 runs (spin-polarised): from 12 s (12 atoms, 4×4×4 k-mesh, light settings) to 8.8 min (48 atoms, 64 k-points, light settings) on 16 vCPUs, summing to 2.0 h.", "r²SCAN+U search for the lowest filling of the orbitals, 7 runs (spin-polarised, light settings): from 27 s to 2.1 min (both of those: 12 atoms, 3×3×3 k-mesh) on 4 vCPUs (Intel Xeon), summing to 7.6 min.", "r²SCAN+U search for the lowest filling of the orbitals (24 atoms, 12 k-points, spin-polarised, light settings): 63 s on 16 vCPUs (Intel Xeon).", "r²SCAN+U relaxation, 24 runs (spin-polarised): from 24 s (12 atoms, 256 k-points, 2 steps) to 32 min (24 atoms, 128 k-points, 15 steps) on 16 vCPUs, summing to 3.6 h.", "r²SCAN+U relaxation, unconverged, 2 runs (spin-polarised, 30 steps): 37 min (12 atoms, 256 k-points) and 2.1 h (48 atoms, 32 k-points) on 16 vCPUs (Intel Xeon).", "r²SCAN+U relaxation, stopped by an error, 2 runs (spin-polarised, 30 steps): 39 min (12 atoms, 256 k-points) and 40 min (24 atoms, 75 k-points) on 16 vCPUs (Intel Xeon).", "r²SCAN+U single point with band energies, 3 runs (24 atoms, spin-polarised): from 73 s (24 k-points, bands at 12 k-points) to 6.2 min (160 k-points, bands at 146 k-points) on 16 vCPUs (Intel Xeon), summing to 11 min.", "r²SCAN+U+SOC single point with band energies (24 atoms, 24 k-points, bands at 12 k-points): 4.2 min on 16 vCPUs (Intel Xeon).", "Together these used 162 vCPU-hours."]}}